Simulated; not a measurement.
{"what": "The passage of one Sb atom through monolayer 1H-MoSe₂ with O in place of one Se of the upper face.", "series": ["Metals through monolayer 1H-MoSe₂ with O in place of one Se of the upper face (the metal changes)", "Sb through openings in monolayer 1H-MoSe₂ (the opening changes)", "Sb through sheets with O in place of one chalcogen of the upper face (the sheet changes)"], "method": "Plane-wave PAW DFT in our DFT code, with a smooth cutoff about 540 eV, Gaussian smearing of 0.01 eV, a dipole correction and a search for lower electronic states at each minimum and top. Structures, and every value that names no other method, are from r²SCAN+rVV10 on Γ alone, at its own lattice constant. The values of HSE06+rVV10, rev-vdW-DF2, RPBE are single points at those structures, and not their own minima or saddles. HSE06's rVV10 has our DFT code's own fitted damping. RPBE has no dispersion. Each value under energies includes the change that r²SCAN+rVV10 gave on a Γ-centred 3×3 k-mesh. The periodic cell is neutral, with one guest, and the sheet free-standing, with no substrate, metal film or field. Energies are static, with no zero-point or thermal terms, and with collinear spin and no spin–orbit coupling.", "search": "The learned potential PET-MAD-S 1.6 proposed the structures: it dropped the atom on up to ten spots of each face (or of one, where they're alike) and put it at 16 random places in the sheet, all within 2.5 Å of the defect's middle, and relaxed 11 ways through, of which 3 had their minima relaxed in DFT. The minima and tops given here were then relaxed in r²SCAN+rVV10, with every atom free and the cell fixed, the tops by a climbing elastic band. The atom was also dropped into the widest channel in r²SCAN+rVV10 itself. The path is the lowest over all those hops, which may be joined through copies by symmetry. Hops that looked far lower than the highest weren't climbed. No path was tried on which the atom stays behind in place of one of the sheet's, so a lower route may exist.", "lab_check": "The barriers are unchecked, as we found no measured one for a metal's passage through a known opening. Against related measurements, mostly on supported sheets or bulk crystals, r²SCAN+rVV10 missed two of our marks. Taking a top under the free atom's energy plus 0.3 eV as passable, it gave 4 of 5 reported outcomes (3 of them inferred with DFT's help), but not the only one that was blocked, Au at bilayer silica. For K on graphene it gave a binding 46% (0.46 eV) stronger, and a height just over 7% lower, than those on graphite, against marks of 25% and 7%. It met our marks on 6 bond lengths in graphene's holes (1.2% off on average; 4 are EXAFS fits of N-doped carbon powders) and on adatoms' sites and magnetism (5 of 6 right, but not Co's site).", "known_errors": "The search can miss a lower path or minimum. A second one, with other random starts and twice the effort, moved 5 of 58 random cases' barriers by over 0.1 eV: one down by 0.4 eV (53%), and four up by 8 to 14%. Another learned potential led DFT to a barrier over 0.1 eV lower in 2 of 27 (by 4 to 5%), and to such a deeper minimum in 1 of 28 (by 7% of its binding). Cells about twice as large moved 10 barriers by 0.05 eV on average (1.5% of their mean, but 45% of the smallest), and their binding energies by up to 7%, though the cases that depend most on the k-mesh weren't among them. In 4 cases VASP, on the same structures, differed by up to 0.02 eV in the barrier (at most 8%) and up to 0.13 eV in the binding energy (29% of that one).", "definitions": "A minimum counts if the guest has pulled none of the sheet's atoms from its place and lies within 3.3 Å of the defect's axis, or else only where no other was found. A landing is the lowest such one that an atom dropped from that side relaxed into, which can lie within the sheet, or at which the proposed paths stopped at over 2.2 Å from the middle on that side, if the way from there has the same top. A barrier is the path's top over that landing, so it leaves out the energy to get away again afterwards. The binding energy is the free atom's and the empty sheet's, less that of the deepest minimum that counts, which needn't lie on the path. A height is over the sheet's middle plane, as that lies about the atom. The solid metal is rhombohedral Sb.", "empty_sheet": {"cell": "Mo27Se53O1", "unstrained_lattice_constant_A": 3.304, "faces_are_alike": false, "widest_straight_channel_radius_to_the_nuclei_A": 1.83, "cell_moment_muB": {"r²SCAN+rVV10": 0.0, "HSE06+rVV10": 0.0, "rev-vdW-DF2": 0.0, "RPBE": 0.0}, "highest_filled_and_lowest_empty_level_from_the_upper_vacuum_eV": {"r²SCAN+rVV10": [-5.63, -4.09], "HSE06+rVV10": [-5.86, -3.95]}, "about": "This is the lowest form that was found from starts near the plain cut. One whose atoms have hopped to other sites could be lower.", "largest_move_as_the_opening_relaxed_A": 0.25}, "free_atom_moment_muB": {"r²SCAN+rVV10": 3.0, "HSE06+rVV10": 3.0, "rev-vdW-DF2": 3.0, "RPBE": 3.0}, "outcome": "In r²SCAN+rVV10 the cell's moment is 3 μB at the upper landing and 1 at the top, so the barrier assumes that the spin changes freely on the way.", "energies": {"barrier_from_above_eV": {"r²SCAN+rVV10": 4.55, "HSE06+rVV10": 3.99, "rev-vdW-DF2": 4.27, "RPBE": 4.59}, "barrier_from_below_eV": {"r²SCAN+rVV10": 4.38, "HSE06+rVV10": 3.82, "rev-vdW-DF2": 4.1, "RPBE": 4.62}, "binding_energy_eV": {"r²SCAN+rVV10": 0.44, "HSE06+rVV10": 0.5, "rev-vdW-DF2": 0.5, "RPBE": -0.1}, "top_over_the_free_atom_eV": {"r²SCAN+rVV10": 4.11, "HSE06+rVV10": 3.49, "rev-vdW-DF2": 3.77, "RPBE": 4.7}, "deepest_minimum_over_the_solid_metal_eV": {"r²SCAN+rVV10": 2.35}, "top_over_the_solid_metal_eV": {"r²SCAN+rVV10": 6.9}, "deepest_minimum_over_an_adatom_on_the_perfect_sheet_eV": {"r²SCAN+rVV10": -0.16, "HSE06+rVV10": -0.15, "rev-vdW-DF2": -0.15, "RPBE": 0.03}, "top_over_an_adatom_on_the_perfect_sheet_eV": {"r²SCAN+rVV10": 4.39, "HSE06+rVV10": 3.83, "rev-vdW-DF2": 4.12, "RPBE": 4.63}}, "agreement": {"barrier_from_above": "The 4 functionals span 0.60 eV (13% of r²SCAN+rVV10's value), and agree on the sign.", "binding_energy": "The 4 functionals span 0.60 eV (136% of r²SCAN+rVV10's value), and differ in sign.", "top_over_the_free_atom": "The 4 functionals span 1.21 eV (29% of r²SCAN+rVV10's value), and agree on the sign."}, "rates": {"about": "log₁₀ of the passages a second of an atom at the upper landing, by Arrhenius's law with an assumed, and not calculated, attempt frequency of 10¹³ per second. It leaves out getting away on the far side, and the atom's leaving by easier ways.", "at_100_C": {"r²SCAN+rVV10": -48.5, "HSE06+rVV10": -40.9, "rev-vdW-DF2": -44.7, "RPBE": -49.0, "spread_in_decades": 8.1}, "at_400_C": {"r²SCAN+rVV10": -21.1, "HSE06+rVV10": -16.9, "rev-vdW-DF2": -19.0, "RPBE": -21.4, "spread_in_decades": 4.5}}, "landing_from_above": {"height_A": 4.0, "nearest_neighbours_A": {"O": [2.92]}, "guest_hirshfeld_moment_muB": 2.52, "guest_bader_charge_e": 0.14, "largest_move_of_a_sheet_atom_A": 0.01, "cell_moment_muB": {"r²SCAN+rVV10": 3.0, "HSE06+rVV10": 3.0, "rev-vdW-DF2": 3.0, "RPBE": 3.0}, "highest_filled_and_lowest_empty_level_from_the_upper_vacuum_eV": {"r²SCAN+rVV10": [-5.33, -4.09], "HSE06+rVV10": [-5.57, -3.96]}}, "landing_from_below": {"height_A": -4.67, "nearest_neighbours_A": {"Se": [3.52, 3.53, 3.65]}, "guest_hirshfeld_moment_muB": 2.6, "guest_bader_charge_e": 0.08, "largest_move_of_a_sheet_atom_A": 0.01, "cell_moment_muB": {"r²SCAN+rVV10": 3.0, "HSE06+rVV10": 3.0, "rev-vdW-DF2": 3.0, "RPBE": 3.0}, "highest_filled_and_lowest_empty_level_from_the_upper_vacuum_eV": {"r²SCAN+rVV10": [-5.42, -4.09], "HSE06+rVV10": [-5.66, -3.96]}}, "top_of_the_path": {"height_A": -1.4, "nearest_neighbours_A": {"Se": [2.5, 2.56], "Mo": [2.62, 2.87]}, "guest_hirshfeld_moment_muB": 0.18, "guest_bader_charge_e": 0.48, "sheet_bonds_opened": ["Mo–O from 2.06 to 3.74 Å", "Mo–Se from 2.54 to 4.84 Å"], "sheet_bonds_made": ["Mo–Se from 4.30 to 2.88 Å", "Mo–Se from 4.24 to 2.63 Å"], "largest_move_of_a_sheet_atom_A": 1.58, "cell_moment_muB": {"r²SCAN+rVV10": 1.0, "HSE06+rVV10": 1.0, "rev-vdW-DF2": 1.0, "RPBE": 1.0}, "highest_filled_and_lowest_empty_level_from_the_upper_vacuum_eV": {"r²SCAN+rVV10": [-5.03, -4.65], "HSE06+rVV10": [-5.24, -4.51]}, "energy_of_bending_the_sheet_alone_eV": 6.35}, "path": {"about": "From above to below, in r²SCAN+rVV10, without the finer mesh. Energies count from the landing from above, and the images' include the smearing's entropy.", "steps": [{"minimum_eV": 0.0, "height_A": 4.0, "nearest_neighbours_A": {"O": [2.92]}}, {"hop": "not climbed, as it looked far lower than the highest"}, {"minimum_eV": 0.58, "height_A": 2.44, "nearest_neighbours_A": {"O": [1.99], "Mo": [2.82]}}, {"hop": "climbed", "top_eV": 3.97, "images_height_A": [2.44, 2.27, 2.07, 1.67, 0.85, 0.27, -0.02], "images_eV": [0.58, 1.28, 2.93, 3.28, 3.97, 3.63, 3.47], "images_cell_moment_muB": [1.0, 1.0, 1.0, 1.0, 1.0, 1.0, 1.0]}, {"minimum_eV": 3.47, "height_A": -0.02, "nearest_neighbours_A": {"O": [2.02], "Se": [2.52], "Mo": [2.53, 2.56, 3.03]}}, {"hop": "climbed", "top_eV": 4.53, "images_height_A": [-0.02, -0.45, -1.4, -2.4, -2.63, -2.89, -3.94, -4.7, -4.67], "images_eV": [3.47, 3.83, 4.53, 3.64, 3.37, 1.87, 0.62, 0.2, 0.17], "images_cell_moment_muB": [1.0, 1.0, 1.0, 1.0, 1.0, 1.0, 1.0, 3.0, 3.0]}, {"minimum_eV": 0.17, "height_A": -4.67, "nearest_neighbours_A": {"Se": [3.52, 3.53, 3.65]}}], "crosses_this_far_from_the_axis_A": 1.2}, "structures": {"about": "Cartesian positions in Å, from r²SCAN+rVV10, of the guest and of 24 of the sheet's atoms about its way.", "cell": [[14.866, 8.583, 0.0], [-14.866, 8.583, 0.0], [0.0, 0.0, 17.0]], "empty": ["Mo 3.28 -1.89 -0.03", "Mo 1.55 0.89 -0.09", "Se 3.20 0.01 1.62", "Se 3.30 0.01 -1.68", "Mo 4.93 0.96 0.00", "Mo -1.55 0.89 -0.10", "O 0.00 0.00 0.93", "Se 0.00 0.00 -1.90", "Mo -3.29 3.79 0.00", "Se -1.61 2.77 1.62", "Se -1.66 2.85 -1.68", "Mo 0.00 3.79 -0.03", "Se 1.61 2.77 1.62", "Se 1.66 2.85 -1.68", "Mo 3.29 3.79 0.00", "Se 4.94 2.85 1.67", "Mo -3.28 -1.90 -0.03", "Se -1.59 -2.78 1.62", "Se -1.64 -2.86 -1.68", "Mo 0.00 -1.78 -0.10", "Se 1.59 -2.78 1.62", "Se 1.64 -2.86 -1.68", "Se -3.20 0.01 1.62", "Se -3.30 0.01 -1.68"], "landing_from_above": ["Sb 0.00 0.00 3.84", "Mo 3.28 -1.89 -0.02", "Mo 1.55 0.89 -0.10", "Se 3.20 0.01 1.62", "Se 3.30 0.01 -1.69", "Mo 4.93 0.96 0.00", "Mo -1.55 0.90 -0.10", "O 0.00 0.00 0.93", "Se 0.00 0.00 -1.91", "Mo -3.29 3.79 0.00", "Se -1.61 2.76 1.62", "Se -1.66 2.85 -1.69", "Mo 0.00 3.79 -0.02", "Se 1.61 2.76 1.62", "Se 1.66 2.85 -1.69", "Mo 3.29 3.79 0.00", "Se 4.94 2.85 1.67", "Mo -3.28 -1.89 -0.02", "Se -1.59 -2.77 1.62", "Se -1.64 -2.86 -1.69", "Mo 0.00 -1.79 -0.10", "Se 1.59 -2.77 1.62", "Se 1.64 -2.86 -1.69", "Se -3.20 0.01 1.62", "Se -3.30 0.01 -1.69"], "landing_from_below": ["Sb 0.00 2.29 -4.74", "Mo 3.28 -1.90 -0.03", "Mo 1.55 0.89 -0.10", "Se 3.20 0.01 1.62", "Se 3.30 0.01 -1.69", "Mo 4.93 0.96 0.00", "Mo -1.55 0.89 -0.10", "O 0.00 0.00 0.92", "Se 0.00 -0.01 -1.91", "Mo -3.30 3.79 0.01", "Se -1.61 2.77 1.62", "Se -1.67 2.85 -1.69", "Mo 0.00 3.79 -0.03", "Se 1.61 2.77 1.62", "Se 1.67 2.85 -1.69", "Mo 3.30 3.79 0.01", "Se 4.94 2.85 1.67", "Mo -3.28 -1.90 -0.03", "Se -1.59 -2.78 1.62", "Se -1.64 -2.86 -1.68", "Mo 0.00 -1.79 -0.09", "Se 1.59 -2.78 1.62", "Se 1.64 -2.86 -1.68", "Se -3.20 0.01 1.62", "Se -3.30 0.01 -1.69"], "top_of_the_path": ["Sb 0.79 1.20 -1.70", "Mo 3.35 -1.96 -0.07", "Mo 2.90 1.70 -0.21", "Se 3.31 -0.03 1.54", "Se 3.66 -0.16 -1.80", "Mo 5.25 0.71 0.03", "Mo -1.72 0.74 -0.39", "O -0.24 -0.21 0.50", "Se -0.67 -0.68 -2.45", "Mo -3.30 3.75 -0.07", "Se -1.53 2.64 1.36", "Se -1.75 2.90 -1.88", "Mo -0.03 3.96 -0.21", "Se 1.59 2.98 1.49", "Se 1.79 3.55 -1.98", "Mo 3.30 4.21 0.04", "Se 4.85 2.77 1.62", "Mo -3.40 -1.96 -0.08", "Se -1.68 -2.82 1.56", "Se -1.89 -3.13 -1.75", "Mo -0.21 -1.96 -0.28", "Se 1.51 -2.68 1.51", "Se 1.65 -2.91 -1.74", "Se -3.20 -0.02 1.51", "Se -3.58 -0.09 -1.81"]}, "run_times": ["relaxation with r²SCAN+rVV10 in our DFT code (3 atoms): 7 s on 8 vCPUs (AMD EPYC).", "starting structures, relaxed by the learned potential PET-MAD-S 1.6 (81 atoms): 52 s on 4 vCPUs (AMD EPYC).", "r²SCAN+rVV10 relaxations in our DFT code, with searches for lower electronic states, 19 runs (81 to 82 atoms): 172 to 2,621 s each on 16 vCPUs (AMD EPYC, Intel Xeon).", "a search for resting places and paths, by the learned potential PET-MAD-S 1.6 (82 atoms): 1,137 s on 8 vCPUs (Intel Xeon).", "r²SCAN+rVV10 climbing elastic band in our DFT code, with a search for lower electronic states at its top, 6 runs (82 atoms): 1,779 to 4,346 s each on 16 vCPUs (AMD EPYC, Intel Xeon).", "single points in our DFT code, with searches for lower electronic states, by r²SCAN+rVV10, rev-vdW-DF2, RPBE, 5 runs (1 to 82 atoms): 119 to 3,496 s each on 16 vCPUs (AMD EPYC, Intel Xeon).", "HSE06+rVV10 single point in our DFT code, started from r²SCAN+rVV10's, with searches for lower electronic states, 3 runs (82 atoms): 62 to 68 s each on one H100.", "single points in our DFT code, with searches for lower electronic states, by r²SCAN+rVV10 (81 atoms): 852 s on 16 vCPUs (Intel Xeon).", "HSE06+rVV10 single point in our DFT code, started from r²SCAN+rVV10's, with searches for lower electronic states, 2 runs (1 to 81 atoms): 12 to 54 s each on one H200.", "r²SCAN+rVV10 relaxation of the solid metal in our DFT code (2 atoms): 28 s on 8 vCPUs (AMD EPYC)."]}